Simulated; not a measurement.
{"formula": "AgRhF4", "space_group": "P2_1/c", "property": "band gap under pressure", "method": {"name": "r²SCAN, from cells of slightly less and more volume with the shape and atoms relaxed, at 0 K", "program": "dft", "known_error": "In our tests of r²SCAN on nine mostly stiff crystals without moments, the gap's dE/d ln V was on average 1.0 eV from the measured one and its dE/dP 7 meV per GPa, though a soft crystal's error per GPa can be many times that."}, "notes": ["The remaining notes are on the crystal's structure and ground state.", "r²SCAN puts Cu's and Ag's filled d levels too high, so such a compound's gap is typically 1 to 2 eV too narrow, and can close."], "caution": "Some of these results are doubtful; see the notes after them.", "structure": {"cell": {"a": 6.086, "b": 4.974, "c": 5.222, "beta": 95.63}, "sites": [["Ag", "2a", 0, 0, 0], ["Rh", "2d", 0.5, 0, 0.5], ["F", "4e", 0.1963, 0.1244, 0.4009], ["F", "4e", 0.3928, 0.6674, 0.3118]], "relaxed_in": "r²SCAN", "starting_structure": "a guess, made by putting other elements into another crystal's structure, and relaxing or resizing it with learned potentials"}, "values": {"gap_slope_with_pressure_meV_per_GPa": 15.7, "gap_slope_with_log_volume_eV": -0.9, "least_direct_gap_slope_with_log_volume_eV": -1.39, "hydrostatic_bulk_modulus_GPa": 57.7}, "ground_state": {"method": "r²SCAN", "program": "dft", "energy_above_hull_meV_per_atom": 4, "band_gap_eV": 0.84, "magnetic_order": "none"}, "notes_on_the_results": {"notes": ["With 2% less and more volume (steps of 0.02 in ln V), and the shape and atoms relaxed, the pressure changes by +1.23 and −1.08 GPa, which is a bulk modulus of 57.7 GPa. Each 1% of volume changes a by 0.40%, b by 0.14% and c by 0.56%, and the angles too.", "The r²SCAN gap changes by +17 meV when squeezed and by −20 meV when stretched, so dE/d ln V is −0.90 eV and dE/dP is 15.7 meV per GPa.", "The least direct gap changes by +27 meV when squeezed and by −29 meV when stretched, so its dE/d ln V is −1.39 eV and its dE/dP is 24.1 meV per GPa.", "A slope of under 1 eV in the volume is within the method's error, so even its sign is unsure."]}, "run_times": {"this_property": ["r²SCAN relaxation in a fixed cell, 9 runs (12 atoms, 224 k-points): from 8 s (1 step) to 17 s (4 steps) on 16 vCPUs (AMD EPYC), summing to 1.9 min.", "r²SCAN single point with band energies, 3 runs (12 atoms, 150 k-points, bands at 73 k-points): 7 to 10 s each on 16 vCPUs (AMD EPYC), summing to 24 s.", "Together these used 37 vCPU-minutes."]}}